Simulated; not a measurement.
{"formula": "EuTiO3", "space_group": "Pm-3m", "property": "the elastic constants, and the bulk, shear and Young's moduli, in HSE06", "method": {"name": "small strains in HSE06, starting from the crystal as relaxed in HSE06", "program": "dft", "run_in": "HSE06", "as_run": ["The DFT code strained the relaxed crystal in HSE06. Its stresses aren't corrected for its coarse k-mesh, since r²SCAN may not hold this insulator's state."], "in_general": "The crystal is relaxed in HSE06, with D3 dispersion if its ground state is in HSE06+D3 or has layers, chains or molecules, and strained slightly along each independent direction, in its magnetic order. Each cell's atoms are relaxed on a coarse k-mesh, and r²SCAN's change of stress on a fine one corrects for that, except in magnetic, correlated or nearly gapless insulators. The moduli are Hill's means at 0 K. The DFT code relaxes the crystal and each strained cell's atoms, and gives the stresses. Our own scripts combine them and fit the constants."}, "notes": ["The DFT code strained the relaxed crystal in HSE06. Its stresses aren't corrected for its coarse k-mesh, since r²SCAN may not hold this insulator's state."], "values": {"bulk_modulus_in_HSE06_in_GPa": 196, "shear_modulus_in_HSE06_in_GPa": 121, "Young's_modulus_in_HSE06_in_GPa": 301}, "structure": {"cell": {"a": 3.895}, "sites": [["Eu", "1a", 0, 0, 0], ["Ti", "1b", 0.5, 0.5, 0.5], ["O", "3c", 0, 0.5, 0.5]], "relaxed_in": "HSE06", "starting_structure": "a measured one from the Crystallography Open Database"}, "notes_on_the_results": {"notes": ["Elastic constants in GPa (atoms relaxed under strains of about 1%): C₁₁ = 359, C₁₂ = 114, C₄₄ = 120.", "A polycrystal, by Hill's mean: bulk modulus 196 GPa, shear modulus 121 GPa, Young's modulus 301 GPa, Poisson's ratio 0.24."]}, "run_times": {"this_calculation": ["HSE06 relaxation in a fixed cell for the elastic constants, 3 runs (10 atoms, 5×5×5 k-mesh, spin-polarised, 1 step): 18 to 40 s each on 16 vCPUs (AMD EPYC), summing to 83 s."]}}